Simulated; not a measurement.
{"formula": "Mn3Al10", "space_group": "P6_3/mmc", "property": "core-level shift in X-ray photoemission", "of": {"line": "Mn 2p", "reference": "ferromagnetic MnP, in space group 62"}, "method": {"name": "r²SCAN without spin–orbit coupling, with a core electron lifted to the Fermi level on one atom in a supercell of 78 atoms, and the valence electrons relaxed (ΔSCF). Our own script subtracts the reference crystal's result", "program": "VASP 6.6.1", "known_error": "Our only tests on magnets were ten lines of Fe, Co, Ni, NiO, Co₃Sn₂S₂, CuBi₂O₄ and VN (to which r²SCAN gives moments), of which divalent Cu's lay 1.5 eV below the measured one, and the others from 0.7 below to 0.4 above, while in ionic oxides without moments most lines were about 1 eV too high."}, "notes": ["A positive shift is a higher binding energy than the reference's. The initial-state part is from the level's depth in the ground state, and the screening part is positive where the hole is screened less well than in the reference. Satellites, vibrations and surfaces are left out.", "The level's depth is from the crystal's own cell, and the screening part from two runs of the supercell with the same settings, with the hole and without. There the hole's atom is a species of its own, and the others may have softer PAW files.", "The reference was calculated at its measured structure.", "The remaining notes are on the crystal's structure and ground state.", "r²SCAN can give a metal moments that are too large, or that the real one lacks, and can choose the wrong order."], "caution": "Some of these results are doubtful; see the notes after them.", "values": {"binding_energy_from_the_fermi_level_eV": 638.27, "binding_energy_shift_eV": -0.43, "initial_state_part_eV": -0.67, "screening_part_eV": 0.24, "counted_from": "the Fermi level", "reference_counted_from": "the Fermi level"}, "structure": {"cell": {"a": 7.517, "c": 7.863}, "sites": [["Mn", "6h", 0.1173, 0.2346, 0.25], ["Al", "2a", 0, 0, 0], ["Al", "6h", 0.4574, 0.9148, 0.25], ["Al", "12k", 0.2041, 0.4082, 0.5632]], "relaxed_in": "r²SCAN", "starting_structure": "a calculated one from the Materials Project"}, "ground_state": {"method": "r²SCAN", "program": "our DFT code", "energy_above_hull_meV_per_atom": 0, "magnetic_order": "antiferromagnetic"}, "notes_on_the_results": {"notes": ["The spins were started in the crystal's antiferromagnetic order. The calculated moment on Mn, if it is real, would split the line into a multiplet. That is left out, since the level is averaged over both spins, so a spectrum's tallest peak may lie elsewhere. The hole changes its atom's valence moment from 2.4 to 2.0 μB. A real line then has satellites, and this is the energy of its best screened part.", "In the reference, the hole changes its atom's moment from 1.9 to 0.3 μB, which is part of the screening there."]}, "run_times": {"this_property": ["VASP, r²SCAN ground state with its core levels, 2 runs (spin-polarised): 4.5 min (8 atoms, 896 k-points) and 12 min (26 atoms, 7×7×7 k-mesh) on 16 vCPUs.", "VASP, r²SCAN ΔSCF core-level binding energy from a ground state and a core-hole run, 2 runs (spin-polarised): 19 min (78 atoms, 36 k-points) and 39 min (32 atoms, 4×4×4 k-mesh) on 16 vCPUs.", "Together these used 20 vCPU-hours.", "Its runs, timed or not, include those on its reference."]}}